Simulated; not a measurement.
{"formula": "La2O2Te", "space_group": "I4/mmm", "property": "an insulator's quasiparticle gap, with spin–orbit coupling", "method": {"name": "G₀W₀ with spin–orbit coupling, starting from the crystal as relaxed in r²SCAN", "program": "dft", "run_in": "G₀W₀ with spin–orbit coupling", "as_run": ["G₀W₀ from r²SCAN, by the DFT code, on the structure that r²SCAN relaxed in the DFT code, with the screening's full dependence on frequency and without phonons. Each band edge is then moved as spin–orbit coupling moves it in r²SCAN. G₀W₀'s gap includes the effect of the self-energy's off-diagonal terms."], "by_quantity": ["band gap, least direct gap: G₀W₀ from r²SCAN, plus r²SCAN's shift by spin–orbit coupling"], "in_general": "One step of many-body perturbation theory corrects the band edges, usually r²SCAN's. With elements beyond Ni, each then moves as spin–orbit coupling moves it in r²SCAN. Excitons and phonons are left out. On 23 heavy-atom crystals it missed measured gaps by 0.2 eV on average and 0.9 at worst, mostly too wide. Beyond those, CsF's was 0.8 too narrow. Those tests extrapolated the basis, where this calculation takes the DFT code's correction for it, and their errors needn't hold where compact d or f levels form a band edge. None of these tests had the self-energy's off-diagonal terms. The DFT code calculates the quasiparticle levels, and r²SCAN's with and without the coupling. Our own scripts extrapolate the first in k-points, apply the DFT code's correction for the incomplete basis and the effect of its off-diagonal terms, interpolate them onto the crystal's denser bands, and add the coupling's effect.", "caveats": ["No parameter was fitted to measurement, but r²SCAN is G₀W₀'s usual start here because it came nearest to measured gaps in tests, which may have included this crystal."]}, "caution": "Some of these results are doubtful; see the notes after them.", "structure": {"cell": {"a": 4.131, "c": 13.159}, "sites": [["La", "4e", 0, 0, 0.3409], ["O", "4d", 0, 0.5, 0.25], ["Te", "2a", 0, 0, 0]], "relaxed_in": "r²SCAN", "starting_structure": "a measured one from the Crystallography Open Database"}, "values": {"band_gap_by_G₀W₀_plus_r²SCAN's_shift_by_spin–orbit_coupling_in_eV": 3.09, "least_direct_gap_by_G₀W₀_plus_r²SCAN's_shift_by_spin–orbit_coupling_in_eV": 3.28, "excess_of_the_least_direct_gap_over_the_band_gap_by_G₀W₀_plus_r²SCAN's_shift_by_spin–orbit_coupling_in_eV": 0.19}, "notes_on_the_results": {"notes": ["G₀W₀ from r²SCAN, by the DFT code, on the structure that r²SCAN relaxed in the DFT code, with the screening's full dependence on frequency and without phonons. Each band edge is then moved as spin–orbit coupling moves it in r²SCAN. G₀W₀'s gap includes the effect of the self-energy's off-diagonal terms.", "Band gap in G₀W₀, with spin–orbit coupling: 3.09 eV, indirect, from Γ to a point near k = (0.4, 0.4, 1). The least direct gap is 3.28 eV, at the zone-boundary point k = (0, 0, 1). Here k is in the reciprocal axes of the conventional cell. Without the coupling the band gap is 3.25 eV. The steps and the error that follow are of that gap.", "In r²SCAN, G₀W₀'s two edge states lie 2.48 eV apart. With bare exact exchange in place of r²SCAN's exchange and correlation they would lie 8.3 eV apart, so screening and the bands' mixing together take back 5.1 eV. The quasiparticles' weights Z are 0.79 at the top and 0.80 at the bottom.", "Convergence: 72 k-points, with the screening and the empty bands cut off at 100 eV, give an unconverged 3.14 eV between the two states that form the edges once the basis is corrected, but before the bands mix. Extrapolating the mesh, from 32 and 72 points, changes that by +0.02 eV. The DFT code's own correction for the incomplete basis, taken from two further runs on that finer mesh, one without it and one with it and with the program's own choice of bands and screening cutoff, changes it by +0.10 eV. The self-energy's off-diagonal terms, which let the bands mix, are from one more run on that mesh, with more bands, and change the gap by 0.00 eV. An edge lies between the mesh's points, where the correction is interpolated. The numerical error is about ±0.28 eV, mostly from the basis. That error's share from the basis isn't measured for this crystal, but is taken as 40% of the correction, and at least 0.25 eV. That of the mixing is taken as 1% of the gap.", "r²SCAN can mix the empty f levels of La with the d levels, which the off-diagonal terms can undo. The weights Z, the gaps between the same states and any remark on the bands' order are for the states before they mix. The compact f levels of La converge very slowly with the basis in GW, so where they form a band edge, the gap rests on the DFT code's correction for that basis, and may be off by a few tenths of an eV.", "The self-energy's off-diagonal terms, which G₀W₀ usually leaves out, are included here. On their run's k-mesh, the off-diagonal terms narrow G₀W₀'s least direct gap by 0.23 eV."], "on_the_method": {"caveats": ["r²SCAN can mix the empty f levels of La with the d levels, which the off-diagonal terms can undo. The weights Z, the gaps between the same states and any remark on the bands' order are for the states before they mix. The compact f levels of La converge very slowly with the basis in GW, so where they form a band edge, the gap rests on the DFT code's correction for that basis, and may be off by a few tenths of an eV.", "The self-energy's off-diagonal terms, which G₀W₀ usually leaves out, are included here.", "An edge lies between the mesh's points, where the correction is interpolated. The numerical error is about ±0.28 eV, mostly from the basis. That error's share from the basis isn't measured for this crystal, but is taken as 40% of the correction, and at least 0.25 eV. That of the mixing is taken as 1% of the gap."], "uncertainty_of_the_calculation": {"band gap": "0.28 eV"}}}, "run_times": {"this_calculation": ["G₀W₀@r²SCAN quasiparticle energies with their ground state, 2 runs (5 atoms, 280 bands, 100 eV screening cutoff): 34 s (32 k-points) and 75 s (72 k-points) on 4 vCPUs (Intel Xeon).", "G₀W₀@r²SCAN quasiparticle energies without the basis correction, with their ground state (5 atoms, 72 k-points, 280 bands, 100 eV screening cutoff): 42 s on 4 vCPUs (Intel Xeon).", "G₀W₀@r²SCAN quasiparticle energies with the basis correction, with their ground state (5 atoms, 72 k-points, 210 bands, 100 eV screening cutoff): 44 s on 4 vCPUs (Intel Xeon).", "G₀W₀@r²SCAN quasiparticle energies with the basis correction and off-diagonal terms, with their ground state (5 atoms, 72 k-points, 246 bands, 100 eV screening cutoff): 91 s on 4 vCPUs (Intel Xeon).", "r²SCAN single point with band energies (5 atoms, 100 k-points, bands at 10 k-points): 13 s on 4 vCPUs (Intel Xeon).", "r²SCAN+SOC single point with band energies (5 atoms, 100 k-points, with a search for the band edges over many further k-points): 7 s on 16 vCPUs (Intel Xeon).", "Together these used 22 vCPU-minutes."]}}